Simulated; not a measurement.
{"formula": "BaPd2AsP", "space_group": "I4/mmm", "property": "band gap", "method": {"name": "HSE06, without phonons or spin–orbit coupling", "program": "dft", "known_error": "In our tests HSE06 closed several narrow gaps, of up to 0.3 eV, and an optical one of 0.75 eV. A zero can also be false where the real crystal has a lower symmetry."}, "values": {"band_gap_eV": 0.0}, "structure": {"cell": {"a": 4.474, "c": 20.523}, "sites": [["Ba", "4e", 0, 0, 0.1275], ["Pd", "4c", 0, 0.5, 0], ["Pd", "4e", 0, 0, 0.2964], ["As", "4e", 0, 0, 0.4333], ["P", "4d", 0, 0.5, 0.25]], "relaxed_in": "r²SCAN", "starting_structure": "a calculated one, made by putting other elements into a structure from the Materials Project or the Crystallography Open Database and relaxing it with the learned potential PET-OMat"}, "ground_state": {"method": "r²SCAN", "program": "dft", "energy_above_hull_meV_per_atom": 15, "band_gap_eV": 0.0, "magnetic_order": "none"}, "run_times": {"this_property": ["HSE06 single point with band energies (10 atoms, 72 k-points, bands at 5 k-points): 2.0 min on 16 vCPUs (AMD EPYC)."]}}